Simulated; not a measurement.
{"step": "CH3C(CH2)(CH3)N* → CH3C(CH2)CH3* + N*", "face": "W(110)", "about": "Part of a network of reactions for the thermal atomic layer deposition of W on itself. The slab was cut from the crystal at rev-vdW-DF2's lattice (a = 3.172 Å), and is 6.7 Å thick, with its lowest 50% of atoms held. In rev-vdW-DF2's tests of this slab with Cl, CO and an adatom, a finer k-mesh than the energies' moved an energy of adsorption by up to 0.04 eV (2.1%), a wider cell (where the site was the same) by 0.010 eV (0.5%), and more held layers by 0.02 eV (0.8%), where the percentages are of those energies' mean size.", "method": "Plane-wave PAW DFT in our DFT code. rev-vdW-DF2 made the structures and vibrations, from starts that learned potentials proposed, and r²SCAN+rVV10, optB88-vdW and RPBE are single points on those structures. optB88-vdW is close kin to rev-vdW-DF2, so their agreement shows little, and RPBE has no dispersion, so it binds large fragments too weakly. A star marks what is adsorbed. Each fragment is alone in its cell on a clean face, where a film that grows is crowded and rough. Energies are electronic, with no zero-point energy unless they say so. The slab is W64, with its lowest 32 atoms held, in a cell of 1.14 nm² by 25 Å, with a dipole correction. Its k-mesh is 3×3 for structures and 3×3 for energies, which are extrapolated from a Gaussian smearing of 0.2 eV. Each energy had a search for lower electronic states. rev-vdW-DF2's also tested for a magnet, and the other methods have spin only where it found one. Wavenumbers are with the slab held still, so by the reduced mass the stretch of a bond to one of its atoms is too low, by up to about half where that atom is much the lighter. Reactants and products are each at their lowest found, and apart, from runs that aren't among those timed here. Atoms count as bonded within 1.22 times the sum of their covalent radii plus 0.1 Å, and hollows of different stacking aren't told apart.", "search": "The learned potential PET-MAD began 18 scans and 40 guesses with the bonds half made, and refined the lowest, which it also tried at 24 other places. Another learned potential climbed from 32 copies of the lowest tops. DFT tried 3 of the lowest paths, and a lower one may exist. Moves between sites and conformers are taken to be faster than the step. One calculator jumped between all these structures, which is the likely cause of any warning on its trajectory's energy.", "known_errors": ["Against 15 barriers of small molecules on Ru, Rh, Ir and NiAl, derived from measurements (three are those of functionals that match molecular beams, one of them RPBE), the mean absolute error was 0.41 eV (46% of the mean size) in rev-vdW-DF2, 0.50 (55%) in r²SCAN+rVV10, 0.35 (39%) in optB88-vdW and 0.16 (18%) in RPBE. On average rev-vdW-DF2 put the 7 from the gas 0.56 eV (77%) too low, the 5 splittings on the surface 0.29 eV (31%) too low and the 3 recombinations 0.28 eV (22%) too high. In rev-vdW-DF2, 29 differences between them of over 0.2 eV (0.87 on average) were 58% off, and 86% had the right sign. So rev-vdW-DF2 missed our pass mark (0.2 eV and 25%, with differences under 50% off and 85% right in sign). RPBE met it. Trends between faces are barely tested. No measured case had a halogen, a precursor or a large ligand, or was on Mo or a silicide.", "A random 162 steps were searched again on PET-MAD alone, about three times as hard and from another seed. In rev-vdW-DF2 its top was over 0.1 eV lower (about 14% of a typical barrier) in 24, and that much higher in 11. Only 10 of the lower ones were converged saddles that lead to the products, and those were at most 0.5 eV lower.", "As a test of the program alone, VASP made r²SCAN+rVV10 single points on the same structures for 1099 steps of smaller fragments without spin. Its barriers differed from our DFT code's by a mean 0.004 eV (0.6% of their mean size), and by at most 0.03."], "outcome": "The top is a saddle that was converged on DFT's forces, with a negative curvature along its mode. DFT relaxations from its two sides gave the structures before and after it. Those could stop at 0.05 eV/Å, so either may be a shelf and no true minimum.", "top_above_the_reactants_eV": {"rev-vdW-DF2": 0.71, "r²SCAN+rVV10": 0.73, "optB88-vdW": 0.72, "RPBE": 0.74, "range": "0.03 eV, 4% of their mean size (0.02 eV without RPBE)"}, "reaction_energy_eV": {"rev-vdW-DF2": -0.45, "r²SCAN+rVV10": -0.59, "optB88-vdW": -0.42, "RPBE": -0.45, "range": "0.17 eV, 36% of their mean size (0.17 eV without RPBE)", "signs": "agree"}, "rates": {"about": "By transition-state theory, at kT/h over the highest in free energy of the top and the two sides, with no tunnelling, diffusion or count of equivalent paths. Where two fragments meet, a constant is per site, and is to be multiplied by both coverages. The adsorbate's atoms vibrate harmonically on a rigid slab, with imaginary modes and those under 50 cm⁻¹ raised to that, which understates the entropy of what is loosely bound.", "°C": [200, 300, 400], "forward": {"rev-vdW-DF2_zero_point_change_to_the_top_eV": -0.09, "rev-vdW-DF2_prefactor_over_the_top_at_300_°C_per_s": "1.3e+13", "log10_rate_constant_per_s": {"rev-vdW-DF2": [6.4, 7.6, 8.5], "r²SCAN+rVV10": [6.2, 7.4, 8.3], "optB88-vdW": [6.3, 7.5, 8.4], "RPBE": [6.0, 7.3, 8.2], "range": [0.4, 0.3, 0.3], "range_without_RPBE": [0.2, 0.2, 0.2]}}, "backward": {"rev-vdW-DF2_zero_point_change_to_the_top_eV": 0.02, "rev-vdW-DF2_prefactor_over_the_top_at_300_°C_per_s": "6.6e+12", "log10_rate_constant_per_s": {"rev-vdW-DF2": [0.1, 2.4, 3.9], "r²SCAN+rVV10": [-1.6, 1.0, 2.7], "optB88-vdW": [0.4, 2.6, 4.1], "RPBE": [-0.2, 2.1, 3.7], "range": [2.0, 1.6, 1.4], "range_without_RPBE": [2.0, 1.6, 1.4]}}}, "in_rev-vdW-DF2": {"apart": {"CH3C(CH2)(CH3)N*": "C to 2 W; H to 1 W; N to 3 W", "CH3C(CH2)CH3*": "C to 3 W; H to 1 W; C to 1 W", "N*": "N to 3 W"}, "along_the_path": {"before": {"eV_against_the_top_on_the_structures_mesh": -0.33, "parting_C4–N13_Å": 1.53, "bonded": "C to 1 W (×2); N to 3 W"}, "top": {"eV_against_the_top_on_the_structures_mesh": 0.0, "parting_C4–N13_Å": 1.98, "bonded": "C to 3 W; C to 1 W; N to 3 W"}, "after": {"eV_against_the_top_on_the_structures_mesh": -0.8, "parting_C4–N13_Å": 2.97, "bonded": "C to 3 W; H to 1 W (×2); C to 1 W; N to 4 W"}}, "at_the_top": {"bonds_to_the_slab_Å": {"C1–W(s)": [2.25, 2.61, 2.61], "C4–W(s)": [2.61], "N13–W(s)": [2.07, 2.07, 2.11]}, "own_bonds_Å": {"C1–C4": 1.5, "C4–C5": 1.5, "C4–C9": 1.5}, "bader_charge_e": -1.4, "bader_charges_e": {"C1": -0.41, "C4": 0.08, "C5": 0.04, "C9": 0.04, "N13": -1.21}, "work_function_eV": {"clean": 5.02, "with_it": 4.22}, "d_band_centre_of_the_bonded_atoms_when_clean_eV": 0.0, "largest_move_of_a_slab_atom_Å": 0.09, "wavenumbers_cm-1": "385i 88 127 144 202 217 240 248 356 389 432 471 509 546 666 765 904 930 973 1017 1034 1093 1181 1244 1274 1338 1352 1399 1408 1416 1424 2601 2631 2895 2897 2956 2957 3026 3029", "structure_Å": "C1 0.00 0.00 1.87; H2 1.02 0.38 2.16; H3 -0.02 -1.09 2.16; C4 -1.08 0.77 2.57; C5 -0.62 2.00 3.30; H6 0.00 2.64 2.66; H7 -1.48 2.58 3.66; H8 -0.01 1.69 4.16; C9 -2.09 -0.08 3.30; H10 -1.59 -0.56 4.16; H11 -2.93 0.53 3.66; H12 -2.49 -0.88 2.65; N13 -2.31 1.63 1.28; W(s) -0.09 -1.86 0.04; W(s) -0.97 0.69 -0.04; W(s) 1.72 0.70 0.04; W(s) -1.95 3.28 0.08; W(s) -3.74 0.75 0.08"}}, "run_times": ["a search for a fragment's poses with the learned potential PET-MAD (77 atoms): 423 s on 16 vCPUs (AMD EPYC).", "a search for a step's saddles with the learned potential PET-MAD (77 atoms): 1,127 s on 16 vCPUs (Intel Xeon).", "rev-vdW-DF2 search for a saddle and its ends in our DFT code, with the learned potential PET-MAD choosing the steps (77 atoms): 2,477 s on 16 vCPUs (Intel Xeon).", "rev-vdW-DF2 relaxation of a slab in our DFT code (64 atoms): 78 s on 16 vCPUs (Intel Xeon).", "rev-vdW-DF2 single point on a slab in our DFT code, with a search for lower electronic states, 3 runs (64 to 77 atoms): 122 to 652 s each on 16 vCPUs (AMD EPYC, Intel Xeon).", "r²SCAN+rVV10 single point on a slab in our DFT code, with a search for lower electronic states, 2 runs (64 to 77 atoms): 151 to 486 s each on 16 vCPUs (AMD EPYC, Intel Xeon).", "optB88-vdW single point on a slab in our DFT code, with a search for lower electronic states, 2 runs (64 to 77 atoms): 45 to 58 s each on 16 vCPUs (AMD EPYC).", "RPBE single point on a slab in our DFT code, with a search for lower electronic states, 2 runs (64 to 77 atoms): 29 to 66 s each on 16 vCPUs (AMD EPYC, Intel Xeon).", "searches for saddles and their ends with a learned potential, and not DFT (77 atoms): 21 s on one shared H100.", "rev-vdW-DF2 force constants of an adsorbate by finite differences in our DFT code, 3 runs (77 atoms): 650 to 1,140 s each on 16 vCPUs (AMD EPYC, Intel Xeon)."]}